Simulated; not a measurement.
{"property": "hyperfine couplings of a paramagnetic defect, as ESR and ENDOR would see them", "host": "wurtzite ZnO", "formula": "ZnO", "defect": "Li on a site of Zn next to N on a site of O", "symbol": "Li_Zn–N_O", "charge": -1, "spin_S": "1/2", "method": "Every coupling is calculated by DFT, and not measured, in the plane-wave PAW program VASP 6.6.1 (a patched build), with the tensors as in Szász, Hornos, Marsman and Gali (Phys. Rev. B 88, 075202). Each is under its method's name: the screened hybrid HSE06; DD-PBE0, an unscreened hybrid with a share of 1/ε∞ = 0.229 of exact exchange (with ε∞ from r²SCAN in our DFT code); the meta-GGA r²SCAN; or the GGA PBEsol. With less exact exchange a trapped carrier tends to spread further. The cell has 140 sites, on r²SCAN's lattice from our DFT code, with the Γ point alone, a cutoff of 435 eV and the PAW files Li_sv_GW, N, O and Zn_GW. The starting structure and the spin came from an earlier search over sites, shapes and spins, in r²SCAN and HSE06 in our DFT code. HSE06 relaxed it at that spin, aiming at forces under 0.05 eV/Å. Each method was then made self-consistent at that one structure and spin, from HSE06's orbitals. To show the one k-point's error, which is probably smaller in the hybrids, PBEsol was also run on a 2×2×2 Monkhorst–Pack mesh. The contact term includes VASP's perturbative term for the core's polarisation at N and O, which VASP finds with a GGA's potential in every method. It leaves out the frozen core's polarisation at Zn. The calculation is scalar-relativistic, with no spin–orbit coupling, and so has no g shift and no orbital term. It has no vibrations either. Nuclear spins, moments and abundances are from EasySpin's table, after Stone (IAEA INDC(NDS)-0658 and 0650). For Zn the quadrupole moment is from Stone's later table (INDC(NDS)-0833).", "lab_check": "For nuclei other than transition-metal guests' own, the method passed its check against 73 measured couplings of 45 centres: HSE06's median error in a coupling's size was 7%, with 65 within 30%. DD-PBE0's was 7%, r²SCAN's 10% and PBEsol's 19%. HSE06's median error in 16 measured quadrupole couplings' sizes was 8%, and 58 of 71 centres had the point group of their source's model. Signs weren't checked, and many of the measured values were read from abstracts or from others' tables. Another 8 measured centres have no finished calculation.", "known_error": "In tests in HSE06 on a few centres, the largest coupling of the atom with the most spin changed by up to 7% in a cell twice as large (5 centres, in SiC, AlN, Si₃N₄ and HfO₂), by up to 3% with a higher cutoff and finer grids (9 centres), and by under 1% when relaxed further (10). In the first two of those tests, weaker couplings changed by up to 11% and 6%. All of those were at the Γ point. For five more centres in smaller cells of InGaZnO₄, In₂O₃ and ZnO, three of them at a mean-value point, the higher cutoff and finer grids changed none by over 4%. In narrower gaps the spin reaches further, and the errors are larger: for Se⁺ in Si, in PBEsol, 512 sites on a mesh changed the nearest Si's coupling by about 20%, and a weaker one by over a factor of two. Each PAW file was tested on a few small radicals or free ions, against all-electron X2C in PySCF in the same functional, with the coupling's operator by our own code. Each isotope below has VASP's error in a for the worst test with s-like spin, and for the worst with pure p or d spin, whose a comes from polarisation alone, where there was such a test. Those errors are percentages of the all-electron HSE06 value, and a positive one lies on the side away from zero. With p or d spin, much of r²SCAN's and PBEsol's difference from HSE06 in a is this error in the core's treatment, so b and the atoms' spins compare the functionals more fairly. The field gradients weren't tested in that way. Quadrupole couplings of B, Zn, Ga, Ge and In may be somewhat off. Searching 61 defects again, with three times the random moves, found a lower state at 7 of their 183 stable charges (4%).", "definitions": "Couplings are for H = S·A·I, with the state's whole spin S, and include the sign of the isotope's magnetic moment. The isotropic part a is the contact term. The axial part b is half of the dipolar principal value of largest size, so an axial tensor has a + 2b along its axis and a − b across it. At g = 2, 28.0 MHz splits a line by 1 mT. Vzz is the electric field gradient's principal value of largest size, and η is |Vxx − Vyy|/|Vzz|. In the methods other than HSE06, b and Vzz are from the principal values whose axes lie nearest to HSE06's. An atom's spin is the net spin, in electrons, of all the space that is nearer to it than to any other atom, so a vacancy's is shared among its neighbours. The parts by angular momentum are those within its PAW sphere, which misses much of a diffuse orbital and can take in some of a neighbour's. Places are in Å from the defect's middle. They and the axes are in the Cartesian frame of the primitive cell below. A small v is a vacancy.", "notes": ["The quadrupole coupling of Li may be somewhat too large. "], "structure_in_HSE06": {"in_words": "One N lies on a 4-fold site of O, with 3 Zn at 1.92 to 1.93 Å and 1 Li at 2.32 Å. One Li lies on a 4-fold site of Zn, with 3 O at 1.92 Å and 1 N at 2.32 Å. Those two atoms are 2.32 Å apart.", "atoms_as_element_x_y_z_spin": ["N 0.00 0.00 1.16 0.84", "Li 0.00 0.00 -1.16 0.04", "O -1.62 0.93 -1.62 0.01", "O 0.00 -1.87 -1.62 0.01", "O 1.62 0.93 -1.62 0.01", "Zn 1.63 0.94 1.56 0.01", "Zn 0.00 -1.88 1.56 0.01", "Zn -1.63 0.94 1.56 0.01"]}, "spin_on_all_atoms_by_element": {"HSE06": {"Li": 0.04, "N": 0.84, "O": 0.07, "Zn": 0.04}, "DD-PBE0": {"Li": 0.04, "N": 0.84, "O": 0.08, "Zn": 0.04}, "r²SCAN": {"Li": 0.04, "N": 0.82, "O": 0.09, "Zn": 0.05}, "PBEsol": {"Li": 0.04, "N": 0.75, "O": 0.13, "Zn": 0.08}, "PBEsol on the mesh": {"Li": 0.04, "N": 0.75, "O": 0.13, "Zn": 0.08}}, "isotopes": {"¹⁴N": {"I": "1", "γ/2π_MHz/T": 3.078, "Q_barn": 0.02044, "natural_abundance_percent": 99.632, "tests_on_radicals": {"with s-like spin": {"all_electron_a_in_HSE06_MHz": 127, "VASP's_error_percent": {"HSE06": 2, "r²SCAN": 13, "PBEsol": 5}}, "with pure p spin": {"all_electron_a_in_HSE06_MHz": 26.2, "VASP's_error_percent": {"HSE06": 6, "r²SCAN": 67, "PBEsol": 22}}, "VASP's_error_in_b_in_HSE06_percent": 3}}, "⁷Li": {"I": "3/2", "γ/2π_MHz/T": 16.548, "Q_barn": -0.04, "natural_abundance_percent": 92.41, "tests_on_radicals": {"with s-like spin": {"all_electron_a_in_HSE06_MHz": 385, "VASP's_error_percent": {"HSE06": -5, "r²SCAN": -7, "PBEsol": -4}}}}, "⁶⁷Zn": {"I": "5/2", "γ/2π_MHz/T": 2.669, "Q_barn": 0.122, "natural_abundance_percent": 4.1, "tests_on_radicals": {"with s-like spin": {"all_electron_a_in_HSE06_MHz": 577, "VASP's_error_percent": {"HSE06": -2, "r²SCAN": -1, "PBEsol": 0}}, "VASP's_error_in_b_in_HSE06_percent": 3}}, "¹⁷O": {"I": "5/2", "γ/2π_MHz/T": -5.774, "Q_barn": -0.0256, "natural_abundance_percent": 0.038, "tests_on_radicals": {"with s-like spin": {"all_electron_a_in_HSE06_MHz": -275, "VASP's_error_percent": {"HSE06": 3, "r²SCAN": 15, "PBEsol": 6}}, "with pure p spin": {"all_electron_a_in_HSE06_MHz": -58.8, "VASP's_error_percent": {"HSE06": 5, "r²SCAN": 69, "PBEsol": 19}}, "VASP's_error_in_b_in_HSE06_percent": 2}}}, "about_the_shells": "No symmetry was imposed on the runs. The approximate point group has those of the crystal's operations that keep the nearby atoms within 0.07 Å (0.2 Å in a flexible network, if its bonds match), and the main spins and their couplings within 15%, in HSE06 or on a mesh if one was run. Spins and tensors are averaged over it, since the supercell and its k-point often have less symmetry than the defect. Where they split like nuclei by more than that, the group found is too low. A shell is the nuclei of one element that lie about as far from the defect's middle and whose principal values match within about 5% of the largest, by symmetry or by chance. Its values are their mean, and its place, neighbours and axis are those of one of them. Only the defect's own atoms, those with the most spin and the most strongly coupled are given, and none that lies nearly as close to the defect's image in the next cell. The values are for one frozen structure, whose spin can be gathered on fewer atoms than ESR finds. A real centre that hops or tunnels between like distortions shows their average, and one on another of the host's sites may differ.", "approximate_point_group": "C3v", "shells": [{"nucleus": "¹⁴N", "count": 1, "role": "the defect's own and the one with the most spin in HSE06", "place_Å": "0.00 0.00 1.16", "neighbours": "3 Zn at 1.92 to 1.93 Å and 1 Li at 2.32 Å", "spin_on_each_atom": {"HSE06": 0.844, "DD-PBE0": 0.84, "r²SCAN": 0.818, "PBEsol": 0.746, "PBEsol on the mesh": 0.749}, "spin_in_its_sphere_in_HSE06": {"s": 0.02, "p": 0.543}, "isotropic_a_MHz": {"HSE06": 27.1, "DD-PBE0": 26.4, "r²SCAN": 55.8, "PBEsol": 21.3, "PBEsol on the mesh": 20.8}, "core's_part_of_a_in_HSE06_MHz": -38.5, "axial_b_MHz": {"HSE06": 37.8, "DD-PBE0": 37.7, "r²SCAN": 37.2, "PBEsol": 33.4, "PBEsol on the mesh": 33.4}, "principal_values_in_HSE06_MHz": [103, -10.7, -10.7], "axis_of_b_in_HSE06": "0.00 0.00 1.00", "quadrupole_coupling_eQVzz/h_MHz": {"HSE06": 5.37, "DD-PBE0": 5.34, "r²SCAN": 5.05, "PBEsol": 4.55, "PBEsol on the mesh": 4.49}, "η_in_HSE06": 0.0}, {"nucleus": "⁷Li", "count": 1, "role": "the defect's own", "place_Å": "0.00 0.00 -1.16", "from_the_nearest_atom_with_the_most_spin_Å": 2.32, "neighbours": "3 O at 1.92 Å and 1 N at 2.32 Å", "spin_on_each_atom": {"HSE06": 0.04, "DD-PBE0": 0.04, "r²SCAN": 0.036, "PBEsol": 0.036, "PBEsol on the mesh": 0.036}, "spin_in_its_sphere_in_HSE06": {"s": 0.001, "p": 0.003}, "isotropic_a_MHz": {"HSE06": 7.81, "DD-PBE0": 7.79, "PBEsol": 4.49, "PBEsol on the mesh": 5.16}, "axial_b_MHz": {"HSE06": 3.43, "DD-PBE0": 3.41, "r²SCAN": 3.25, "PBEsol": 3.06, "PBEsol on the mesh": 3.06}, "principal_values_in_HSE06_MHz": [14.7, 4.38, 4.38], "axis_of_b_in_HSE06": "0.00 0.00 1.00", "quadrupole_coupling_eQVzz/h_MHz": {"HSE06": -0.28, "DD-PBE0": -0.28, "r²SCAN": -0.29, "PBEsol": -0.25, "PBEsol on the mesh": -0.25}, "η_in_HSE06": 0.0}, {"nucleus": "⁶⁷Zn", "count": 3, "place_Å": "0.00 -1.88 1.56", "from_the_nearest_atom_with_the_most_spin_Å": 1.93, "neighbours": "1 N at 1.93 Å and 3 O at 1.98 to 2.02 Å", "spin_on_each_atom": {"HSE06": 0.012, "DD-PBE0": 0.013, "r²SCAN": 0.015, "PBEsol": 0.022, "PBEsol on the mesh": 0.023}, "spin_in_its_sphere_in_HSE06": {"s": -0.006, "p": -0.003, "d": 0.019}, "isotropic_a_MHz": {"HSE06": -25.7, "DD-PBE0": -25.3, "r²SCAN": -28.6, "PBEsol": -23.7, "PBEsol on the mesh": -24.5}, "axial_b_MHz": {"HSE06": -2.3, "DD-PBE0": -2.36, "r²SCAN": -2.77, "PBEsol": -3.32, "PBEsol on the mesh": -3.36}, "principal_values_in_HSE06_MHz": [-30.3, -24.6, -22.1], "axis_of_b_in_HSE06": "1.00 0.00 0.00", "quadrupole_coupling_eQVzz/h_MHz": {"HSE06": -15.4, "DD-PBE0": -15.3, "r²SCAN": -14.6, "PBEsol": -14.0, "PBEsol on the mesh": -13.6}, "η_in_HSE06": 0.85}, {"nucleus": "¹⁷O", "count": 3, "place_Å": "1.64 0.94 3.58", "from_the_nearest_atom_with_the_most_spin_Å": 3.07, "neighbours": "4 Zn at 1.96 to 2.02 Å", "spin_on_each_atom": {"HSE06": 0.021, "DD-PBE0": 0.021, "r²SCAN": 0.025, "PBEsol": 0.032, "PBEsol on the mesh": 0.032}, "spin_in_its_sphere_in_HSE06": {"s": 0.002, "p": 0.019}, "isotropic_a_MHz": {"HSE06": -12.0, "DD-PBE0": -11.9, "r²SCAN": -12.7, "PBEsol": -11.9, "PBEsol on the mesh": -10.9}, "core's_part_of_a_in_HSE06_MHz": 3.05, "axial_b_MHz": {"HSE06": -4.01, "DD-PBE0": -4.07, "r²SCAN": -4.64, "PBEsol": -5.52, "PBEsol on the mesh": -5.54}, "principal_values_in_HSE06_MHz": [-20.0, -8.05, -7.95], "axis_of_b_in_HSE06": "0.52 0.30 0.80", "quadrupole_coupling_eQVzz/h_MHz": {"HSE06": 0.42, "DD-PBE0": 0.42, "r²SCAN": 0.38, "PBEsol": 0.3, "PBEsol on the mesh": 0.33}, "η_in_HSE06": 0.02}, {"nucleus": "⁶⁷Zn", "count": 1, "place_Å": "0.00 0.00 4.15", "from_the_nearest_atom_with_the_most_spin_Å": 2.99, "neighbours": "4 O at 1.97 to 2.00 Å", "spin_on_each_atom": {"HSE06": 0.003, "DD-PBE0": 0.003, "r²SCAN": 0.002, "PBEsol": 0.003, "PBEsol on the mesh": 0.003}, "spin_in_its_sphere_in_HSE06": {"s": -0.001, "p": -0.001, "d": 0.002}, "isotropic_a_MHz": {"HSE06": -4.5, "DD-PBE0": -4.38, "r²SCAN": -4.5, "PBEsol": -2.73, "PBEsol on the mesh": -3.11}, "axial_b_MHz": {"HSE06": 0.31, "DD-PBE0": 0.31, "r²SCAN": 0.3, "PBEsol": 0.25, "PBEsol on the mesh": 0.26}, "principal_values_in_HSE06_MHz": [-4.8, -4.8, -3.88], "axis_of_b_in_HSE06": "0.00 0.00 1.00", "quadrupole_coupling_eQVzz/h_MHz": {"HSE06": 4.77, "DD-PBE0": 4.76, "r²SCAN": 4.6, "PBEsol": 4.34, "PBEsol on the mesh": 4.32}, "η_in_HSE06": 0.0}, {"nucleus": "¹⁷O", "count": 3, "place_Å": "-1.62 0.93 -1.62", "from_the_nearest_atom_with_the_most_spin_Å": 3.35, "neighbours": "1 Li at 1.92 Å and 3 Zn at 1.93 to 1.94 Å", "spin_on_each_atom": {"HSE06": 0.005, "DD-PBE0": 0.005, "r²SCAN": 0.006, "PBEsol": 0.009, "PBEsol on the mesh": 0.007}, "spin_in_its_sphere_in_HSE06": {"p": 0.005}, "isotropic_a_MHz": {"HSE06": -1.59, "DD-PBE0": -1.53, "r²SCAN": -1.68, "PBEsol": -0.76, "PBEsol on the mesh": -0.96}, "core's_part_of_a_in_HSE06_MHz": 0.77, "axial_b_MHz": {"HSE06": -1.17, "DD-PBE0": -1.19, "r²SCAN": -1.42, "PBEsol": -1.75, "PBEsol on the mesh": -1.51}, "principal_values_in_HSE06_MHz": [-3.94, -0.43, -0.41], "axis_of_b_in_HSE06": "0.48 -0.28 0.83", "quadrupole_coupling_eQVzz/h_MHz": {"HSE06": 2.8, "DD-PBE0": 2.82, "r²SCAN": 2.81, "PBEsol": 2.85, "PBEsol on the mesh": 2.93}, "η_in_HSE06": 0.05}, {"nucleus": "¹⁷O", "count": 6, "place_Å": "1.64 -2.84 0.98", "from_the_nearest_atom_with_the_most_spin_Å": 3.28, "neighbours": "4 Zn at 1.95 to 1.99 Å", "spin_on_each_atom": {"HSE06": -0.002, "DD-PBE0": -0.002, "r²SCAN": -0.002, "PBEsol": -0.002, "PBEsol on the mesh": -0.001}, "spin_in_its_sphere_in_HSE06": {"p": -0.001}, "isotropic_a_MHz": {"HSE06": 2.09, "DD-PBE0": 2.07, "r²SCAN": 2.28, "PBEsol": 2.31, "PBEsol on the mesh": 2.37}, "core's_part_of_a_in_HSE06_MHz": -0.14, "axial_b_MHz": {"HSE06": -0.14, "DD-PBE0": -0.14, "r²SCAN": -0.17, "PBEsol": -0.17, "PBEsol on the mesh": -0.18}, "principal_values_in_HSE06_MHz": [2.32, 2.14, 1.81], "axis_of_b_in_HSE06": "0.79 -0.27 0.55", "quadrupole_coupling_eQVzz/h_MHz": {"HSE06": 0.45, "DD-PBE0": 0.46, "r²SCAN": 0.46, "PBEsol": 0.47, "PBEsol on the mesh": 0.45}, "η_in_HSE06": 0.78}], "agreement_between_methods": {"about": "Each is against HSE06. The overlap is 1 − Σ|s − s′|/Σ(|s| + |s′|) over all atoms, and is 1 where their spins are the same. The counts and the mean are over the shells above that have a principal value of 5 MHz or more in HSE06, and the mean is of the changes' sizes, in the principal value whose axis lies nearest to that of HSE06's largest. DD-PBE0 has nearly HSE06's share of exact exchange in this host, so their agreement is little test.", "DD-PBE0": {"overlap_of_the_atoms'_spins": 1.0, "shells_with_the_same_sign_of_a": "4 of 4", "same_strongest_shell": true, "mean_change_in_the_largest_principal_value_percent": 1}, "r²SCAN": {"overlap_of_the_atoms'_spins": 0.97, "shells_with_the_same_sign_of_a": "3 of 3", "same_strongest_shell": true, "mean_change_in_the_largest_principal_value_percent": 17}, "PBEsol": {"overlap_of_the_atoms'_spins": 0.9, "shells_with_the_same_sign_of_a": "4 of 4", "same_strongest_shell": true, "mean_change_in_the_largest_principal_value_percent": 14}}, "host_crystal": {"space_group": "P6_3mc", "primitive_cell_Å": ["3.2354 0.0000 0.0000", "-1.6177 2.8020 0.0000", "0.0000 0.0000 5.2115"], "supercell_matrix": [[2, 4, -1], [1, -3, -1], [-4, -3, -1]], "nearest_image_Å": 12.4}, "run_times": ["a rough start in PBEsol or PBEsol+U, an HSE06 relaxation, and the couplings in HSE06 and then in the three other methods, and in PBEsol on a mesh, in VASP (140 atoms): 4,207 s on 32 vCPUs (Intel Xeon)."]}